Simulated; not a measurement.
{"formula": "SrNi2Al", "space_group": "P6_3/mmc", "property": "relaxed structure and formation energy", "method": {"name": "r²SCAN", "program": "dft", "known_error": "On alloys and other crystals with few anions or none in our tests, it missed measured formation enthalpies by 0.05 eV per atom and volumes by 1.5% on average. Its competing phases and elements may have used any of our builds. Put on one zero, their energies agreed within 0.13 meV per atom in nine of ten, but about one magnetic run in fifty ended in another state."}, "notes": ["A learned potential took the relaxation's first steps, and DFT finished it. No distortion of lower symmetry was looked for, except any that an order of spins or orbitals brings, so the crystal may be unstable against one.", "The hull is built from a list of measured and predicted phases of these elements, in the same method. Most of those were relaxed by a learned potential and then loosely by DFT, which in a few left the potential's cell as it was.", "In our tests the cohesive energies of 22 transition metals missed by 0.4 eV per atom on average, and a compound carries its elements' errors in proportion.", "The states at the Fermi level are averaged over about 0.1 eV.", "The formation energy is relative to fcc Sr (ferromagnetic in r²SCAN, unlike the real metal; the moments lower that metal by about 8 meV per Sr atom), ferromagnetic fcc Ni and fcc Al."], "values": {"formation_energy_eV_per_atom": -0.32, "energy_above_hull_meV_per_atom": 66, "cohesive_energy_eV_per_atom": 3.99, "band_gap_eV": 0.0, "states_at_fermi_level_per_eV_per_atom": 0.57, "unenhanced_sommerfeld_coefficient_mJ_per_K2_per_mol_of_atoms": 1.35, "density_g_per_cm3": 4.88, "volume_Å3_per_atom": 19.73, "magnetic_order": "none", "dimensions_of_bonding": 3, "is_polar": false, "nearest_neighbours_Å": {"Ni–Al": 2.42, "Sr–Ni": 2.95}, "neighbours": {"Sr": "8 Ni (2 at 2.95 and 6 at 3.35 Å, the nearest two 180° apart) and 6 Al at 3.57 Å", "Ni": "3 Al at 2.42 Å, 3 Ni at 2.47 Å and 4 Sr (1 at 2.95 and 3 at 3.35 Å)", "Al": "6 Ni at 2.42 Å and 6 Sr at 3.57 Å [distorted icosahedron]"}, "lowest_mixture_of_other_formulas": [{"formula": "Ni2Al", "space_group": "Pmma", "share_of_atoms": 0.75, "formation_energy_eV_per_atom": -0.515, "structure_is_by_analogy": true}, {"formula": "Sr", "share_of_atoms": 0.25}], "energy_above_that_mixture_meV_per_atom": 66}, "structure": {"cell": {"a": 4.151, "c": 10.576}, "sites": [["Sr", "2c", "1/3", "2/3", 0.25], ["Ni", "4f", "1/3", "2/3", 0.5288], ["Al", "2a", 0, 0, 0]], "relaxed_in": "r²SCAN", "before_relaxation": {"source": "a calculated one from the Alexandria database", "space_group": "P6_3/mmc", "cell": {"a": 4.19, "c": 10.566}, "sites": [["Sr", "2c", "1/3", "2/3", 0.25], ["Ni", "4f", "1/3", "2/3", 0.5308], ["Al", "2a", 0, 0, 0]]}}, "notes_on_the_results": {"notes": ["Another structure of this formula, one from Alexandria in space group R-3m, lies 4 meV per atom below the crystal, which counts as a tie, and has nearly the same volume.", "No lower state came from starting with parallel or opposed spins."]}, "run_times": {"relaxation_and_ground_state": ["The learned potential PET-OMat, first guess at the structure, which DFT may not use (8 atoms): 10 s on 4 vCPUs (AMD EPYC).", "r²SCAN single point, 10 runs (8 atoms): from 8 s (108 k-points, spin-polarised) to 35 s (324 k-points, spin-polarised, light settings) on 4 vCPUs, summing to 2.6 min.", "r²SCAN single point, 2 runs (16 atoms, 200 k-points, spin-polarised, light settings): 13 to 18 s each on 16 vCPUs.", "r²SCAN relaxation (8 atoms, 324 k-points, 5 steps): 14 s on 4 vCPUs (Intel Xeon).", "r²SCAN single point with band energies (8 atoms, 400 k-points, bands at 138 k-points): 47 s on 4 vCPUs (Intel Xeon).", "Together these used 23 vCPU-minutes."]}}